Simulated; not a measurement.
{"formula": "Sr2MoO4", "space_group": "Immm", "property": "vacancy", "of": {"defect": "Mo vacancy", "charge": 0}, "method": {"name": "r²SCAN+U (U = 2.7 eV on Mo) supercell, relaxed in a fixed cell", "program": "dft"}, "notes": ["The remaining notes are on the crystal's structure and ground state.", "r²SCAN+U can choose the wrong magnetic order, or give one to a crystal that really has none.", "With a U, an order of the d orbitals can distort a crystal far more than it really does."], "caution": "Some of these results are doubtful; see the notes after them.", "values": {"formation_energy_with_its_atom_put_in_its_element_eV": null, "element_as": null, "change_of_net_moment_muB": null}, "structure": {"cell": {"a": 3.889, "b": 4.014, "c": 12.822}, "sites": [["Sr", "4i", 0, 0, 0.3517], ["Mo", "2a", 0, 0, 0], ["O", "2b", 0, 0.5, 0.5], ["O", "2d", 0.5, 0, 0.5], ["O", "4i", 0, 0, 0.1632]], "relaxed_in": "r²SCAN+U (U = 2.7 eV on Mo)", "starting_structure": "a calculated one from the Materials Project"}, "ground_state": {"method": "r²SCAN+U", "program": "dft", "energy_above_hull_meV_per_atom": 7, "magnetic_order": "antiferromagnetic", "kind_of_order_is_decided_in_this_method": false}, "notes_on_the_results": {"notes": ["Another defect let the crystal relax to a form that is 5 meV per atom lower, so the crystal may be unstable, though in a metal so small a gain may come from the sampling of k-points.", "Its energy isn't settled. The supercell's run with the atom put back didn't finish, so it isn't known how much the crystal itself gains by distorting. In a supercell of 84 atoms that repeats every 10.6 Å, the calculation gave 2.46 eV for the vacancy, against Mo's fitted energy. The cell's net moment changed by 2.00 μB. A lone vacancy's energy in this crystal may be very different, so nothing here counts as a value. A learned potential (PET-OMat) gave DFT its first guess.", "The remaining notes are on the crystal's structure and ground state.", "The crystal's relaxation began in space group I4/mmm with 7 atoms in the primitive cell, and didn't keep that symmetry.", "The magnetic order is undecided, since the states that were compared may fill their orbitals differently.", "Against the structure on which the magnetic orders were first compared, the lowest one's relaxation strains the crystal by up to 1.7%.", "The crystal comes out as a metal with its U, which suits insulators: a U favours moments, and an order of charges or orbitals that would open a gap can be missed."]}, "run_times": {"this_property": ["The learned potential PET-OMat, relaxations of a supercell with a vacancy (83 atoms, 1 defect position): 2.6 min on 16 vCPUs (AMD EPYC).", "r²SCAN+U relaxation in a fixed cell (83 atoms, 16 k-points, spin-polarised, 15 steps): 65 min on 16 vCPUs (Intel Xeon).", "r²SCAN+U relaxation in a fixed cell (84 atoms, 16 k-points, spin-polarised, 10 steps): 69 min on 32 vCPUs (AMD EPYC).", "r²SCAN+U single point, 3 runs (spin-polarised): from 48 s (14 atoms, 96 k-points) to 6.7 min (83 atoms, 16 k-points) on 16 vCPUs, summing to 11 min.", "r²SCAN+U single point (83 atoms, 144 k-points, spin-polarised): 31 min on 32 vCPUs (Intel Xeon).", "r²SCAN+U relaxation in a fixed cell, with its SCF unconverged (84 atoms, 16 k-points, spin-polarised): 9.9 min on 16 vCPUs (AMD EPYC).", "r²SCAN+U single point, with its SCF unconverged, 2 runs (84 atoms, 144 k-points, spin-polarised): 68 min to 2.3 h each on 32 vCPUs (AMD EPYC).", "r²SCAN+U single point, out of memory (84 atoms, 144 k-points, spin-polarised): 24 s on 32 vCPUs (AMD EPYC).", "Together these used 189 vCPU-hours.", "Its runs, timed or not, include those on the perfect crystal, but not any shared ones behind its element's energy."]}}